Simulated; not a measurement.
{"formula": "Y2FeCo2", "space_group": "Immm", "property": "magnetic moments under pressure", "method": {"name": "r²SCAN, from cells of slightly less and more volume with the shape and atoms relaxed, at 0 K", "program": "dft", "known_error": "In our tests of r²SCAN on three strongly magnetic metals, the net moment's fall with pressure was within 12% of the measured one in two of them, but three times too small in YFe₂, and in 29 crystals whose d ln m/d ln V was 1 or more, another meta-GGA found no magnetic order in half, and typically differed by a factor of two in the rest."}, "notes": ["The remaining notes are on the crystal's structure and ground state.", "r²SCAN puts the magnetic metals Cr, Fe and Co too low in energy beside many of their compounds, so one that has been made can seem unstable, most of all where that element is among its competing phases.", "r²SCAN can give a metal moments that are too large, or that the real one lacks, and can choose the wrong order."], "structure": {"cell": {"a": 4.019, "b": 5.198, "c": 8.656}, "sites": [["Y", "4i", 0, 0, 0.2995], ["Fe", "2b", 0, 0.5, 0.5], ["Co", "4g", 0, 0.2677, 0]], "relaxed_in": "r²SCAN", "starting_structure": "a calculated one from the Alexandria database"}, "values": {"log_moment_slope_with_log_volume": 0.94, "hydrostatic_bulk_modulus_GPa": 92.4}, "ground_state": {"method": "r²SCAN", "program": "dft", "energy_above_hull_meV_per_atom": 56, "magnetic_order": "antiferromagnetic"}, "notes_on_the_results": {"notes": ["With 2% less and more volume (steps of 0.02 in ln V), and the shape and atoms relaxed, in the same magnetic order, the pressure changes by +1.93 and −1.77 GPa, which is a bulk modulus of 92.4 GPa. Each 1% of volume changes a by 0.30%, b by 0.31% and c by 0.39%.", "The integral of the spin density's size, which is 1.48 μB per atom, changes by −1.91% when squeezed and by +1.87% when stretched, so d ln m/d ln V is 0.94."]}, "run_times": {"this_property": ["r²SCAN relaxation in a fixed cell, 8 runs (10 atoms, 480 k-points, spin-polarised): from 14 s (1 step) to 29 s (4 steps) on 16 vCPUs (AMD EPYC), summing to 2.7 min."]}}